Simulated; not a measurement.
{"formula": "RbCuF3", "space_group": "I4/mcm", "property": "electronic permittivity and Born charges", "method": {"name": "HSE06 perturbation theory, with the ions held, on the structure from r²SCAN, in its magnetic order", "program": "dft", "known_error": "In our tests of HSE06 on 15 magnetic insulators, beside four in which it gave no value or didn't finish, the electronic permittivity was typically 6% from the measured one, and no crystal's mean error was much over 10%, except in two compounds of Eu, whose values were 20 and 51% too high."}, "notes": ["The indices and the reflectance, at normal incidence, hold well below the gap and above the vibrations, and the polarisability is by Clausius and Mossotti's relation. A single permittivity is a mean over directions, and the single index and the reflectance follow from the mean electronic permittivity. The principal indices are listed lowest first, and the birefringence is their spread.", "Tensors have x along a and y in the plane of a and b, and a Born tensor is that of the atom at its site's listed position, with a row for each direction of the field. An element's sites are numbered in the structure's order.", "The structure's stability wasn't tested in HSE06.", "The remaining notes are on the crystal's structure and ground state.", "r²SCAN can choose the wrong magnetic order, or give one to a crystal that really has none."], "caution": "The crystal's structure or ground state is in some doubt; see the notes after the results.", "values": {"electronic_permittivity": 2.41, "refractive_index": 1.55, "principal_refractive_indices": [1.54, 1.54, 1.576], "birefringence": 0.036, "reflectance_below_the_gap": 0.047, "electronic_polarisability_Å3_per_formula_unit": 5.42, "electronic_permittivity_tensor": [[2.37, 0, 0], [0, 2.37, 0], [0, 0, 2.48]], "born_charges_e": [{"site": "Rb", "mean": 1.26, "tensor": [[1.27, 0, 0], [0, 1.27, 0], [0, 0, 1.25]]}, {"site": "Cu", "mean": 2.19, "tensor": [[2.09, 0.22, 0], [0.22, 2.09, 0], [0, 0, 2.38]]}, {"site": "F1", "mean": -1.14, "tensor": [[-0.79, 0, 0], [0, -0.79, 0], [0, 0, -1.83]]}, {"site": "F2", "mean": -1.15, "tensor": [[-1.28, -0.35, 0], [-0.35, -1.28, 0], [0, 0, -0.9]]}]}, "structure": {"cell": {"a": 6.012, "c": 7.861}, "sites": [["Rb", "4a", 0, 0, 0.25], ["Cu", "4d", 0, 0.5, 0], ["F", "4b", 0, 0.5, 0.25], ["F", "8h", 0.2206, 0.7206, 0]], "relaxed_in": "r²SCAN", "starting_structure": "a calculated one from the Materials Project"}, "ground_state": {"method": "r²SCAN", "program": "dft", "energy_above_hull_meV_per_atom": 0, "magnetic_order": "antiferromagnetic"}, "notes_on_the_results": {"notes": ["The remaining notes are on the crystal's structure and ground state.", "Without a U, the gap in r²SCAN of a compound with moments on an open d shell can be several times too narrow."]}, "run_times": {"this_property": ["HSE06 single point (20 atoms, 3×3×3 k-mesh, spin-polarised): 16 s on 16 vCPUs (AMD EPYC).", "HSE06 DFPT permittivity and Born charges with their ground state (20 atoms, 3×3×3 k-mesh, further k-points of its own for the field's response, spin-polarised): 2.6 min on 32 vCPUs (AMD EPYC).", "Together these used 87 vCPU-minutes."]}}